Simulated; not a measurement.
{"formula": "CoPt2O6", "space_group": "P-31m", "property": "lattice thermal conductivity", "of": {"temperature_K": 600}, "method": {"name": "the phonons' Boltzmann equation with three-phonon, four-phonon and isotope scattering but none by electrons or spins, and wave-like tunnelling between branches, on forces from r²SCAN+U", "program": "The DFT code, phono3py 4.13 and FourPhonon 1.3, with our own scripts for the force constants", "known_error": "In our test on six metals, against the lattice's part in published calculations that have the electrons' scattering, three came within 15% and three were about 2 to 4 times too high, and four carbides and nitrides that we checked for their high values were 4 to 9 times too high."}, "notes": ["The crystal is taken as perfectly ordered, and any mixing of its elements on one kind of site, as in a solid solution, would usually lower the conductivity, and greatly if their masses differ widely.", "The conductivity is a mean over directions, for the perfect lattice as it is at 0 K, whether or not that survives to this temperature.", "The force constants were fitted to the forces in 100 randomly displaced supercells, without the long-range forces of Born charges, which need a gap.", "The forces are those of the ferromagnetic state that was calculated, at 0 K. Heat that the spins carry is left out, and so is their scattering of phonons. That scattering would lower the lattice's part, above all where the spins are disordered.", "The strongest bonds set the cubic forces' share, which says little of a loosely held atom.", "The carriers' medians are weighted by the heat that each mode carries, and that of the free path needn't be the product of the other two. These medians follow whichever modes still carry the heat, so more scattering can raise them.", "The carriers' speed along a direction is only its part that way, and the figures that name no direction are of the mean.", "Branches are counted from the lowest at each wavevector.", "The phonons' mesh has 1,053 wavevectors, and a listed mode's share of the heat is that of all its equivalent wavevectors together. The modes nearest Γ also stand for the longer waves that the mesh misses, so their shares, and those of the lowest frequencies, depend on the mesh.", "Tunnelling between branches is in the conductivity, and is left out of the shares of the heat and of the medians.", "The heat capacity and the diffusivity too are the vibrations' alone.", "The supercells' electrons are smeared by 0.2 eV, which weakens any anomaly that comes from the Fermi surface.", "Wavevectors q are in the reciprocal axes of the conventional cell.", "The values leave out spin–orbit coupling.", "The remaining notes are on the crystal's structure and ground state.", "r²SCAN+U can choose the wrong magnetic order, or give one to a crystal that really has none."], "caution": "Some of these results are doubtful; see the notes after them.", "structure": {"cell": {"a": 5.16, "c": 4.184}, "sites": [["Co", "1a", 0, 0, 0], ["Pt", "2d", "1/3", "2/3", 0.5], ["O", "6k", 0.3447, 0, 0.2519]], "relaxed_in": "r²SCAN+U (U = 2.3 eV on Co)", "starting_structure": "a calculated one from the Alexandria database"}, "values": {"conductivity_W_per_m_K": 9.4, "conductivity_by_axis_W_per_m_K": {"a": 12, "b": 12, "c": 4.5}, "isotopically_pure_conductivity_W_per_m_K": 9.4, "conductivity_in_100_nm_grains_W_per_m_K": 7.1, "conductivity_by_axis_within_one_100_nm_grain_W_per_m_K": {"a": 9.0, "b": 9.0, "c": 3.3}, "frequency_below_which_heat_is_carried_in_100_nm_grains_cm-1": {"50%": 102, "90%": 212}, "percent_of_heat_by_the_lowest_three_branches_in_100_nm_grains": 68, "lattice_thermal_diffusivity_mm2_per_s": 2.6, "isochoric_heat_capacity_MJ_per_m3_K": 3.55, "heat_carriers": {"median_free_path_nm": 23, "median_speed_km_per_s": 2.4, "median_lifetime_ps": 9.6, "percent_of_heat_capacity_that_carries_half_the_heat": 2.8}, "heat_carriers_along_the_best_direction": {"median_speed_km_per_s": 1.9, "median_lifetime_ps": 9.7, "percent_of_heat_capacity_that_carries_half_the_heat": 1.7}, "heat_carriers_along_the_worst_direction": {"median_speed_km_per_s": 1.4, "median_lifetime_ps": 8.6, "percent_of_heat_capacity_that_carries_half_the_heat": 0.92}, "frequency_below_which_heat_is_carried_cm-1": {"50%": 92, "90%": 187}, "percent_of_heat_by_frequency_cm-1": {"0 to 50": 18, "50 to 100": 38, "100 to 150": 24, "150 to 200": 11, "200 to 250": 3, "250 to 300": 1, "over 300": 5}, "percent_of_heat_by_branch": {"1": 17, "2": 27, "3": 30, "4": 11, "5": 3, "6": 2, "7 to 27": 10}, "modes_that_carry_the_most_heat": [{"branch": 3, "at": "q = (1/9, 0, 0)", "equivalent_wavevectors": 6, "frequency_cm-1": 48, "speed_km_per_s": 5.6, "lifetime_ps": 21, "percent_of_heat": 3.5}, {"branch": 3, "at": "q = (0, 0, 1/13)", "equivalent_wavevectors": 2, "frequency_cm-1": 25, "speed_km_per_s": 4.0, "lifetime_ps": 120, "percent_of_heat": 2.6}, {"branch": 3, "at": "q = (1/9, 0, 1/13)", "equivalent_wavevectors": 12, "frequency_cm-1": 55, "speed_km_per_s": 5.3, "lifetime_ps": 10, "percent_of_heat": 2.5}, {"branch": 2, "at": "q = (1/9, 0, 0)", "equivalent_wavevectors": 6, "frequency_cm-1": 28, "speed_km_per_s": 3.4, "lifetime_ps": 39, "percent_of_heat": 2.4}, {"branch": 1, "at": "q = (1/9, 0, 1/13)", "equivalent_wavevectors": 12, "frequency_cm-1": 26, "speed_km_per_s": 2.7, "lifetime_ps": 30, "percent_of_heat": 1.9}, {"branch": 2, "at": "q = (1/9, 0, 1/13)", "equivalent_wavevectors": 12, "frequency_cm-1": 30, "speed_km_per_s": 3.3, "lifetime_ps": 18, "percent_of_heat": 1.6}, {"branch": 3, "at": "q = (1/9, 1/9, 0)", "equivalent_wavevectors": 6, "frequency_cm-1": 81, "speed_km_per_s": 5.3, "lifetime_ps": 13, "percent_of_heat": 1.3}, {"branch": 2, "at": "q = (1/3, −1/9, 1/13)", "equivalent_wavevectors": 12, "frequency_cm-1": 73, "speed_km_per_s": 2.8, "lifetime_ps": 26, "percent_of_heat": 1.3}], "heat_capacity_weighted_anharmonic_linewidth_percent_of_frequency": 1.4, "cubic_forces_at_classical_thermal_displacements_percent_of_harmonic": 18, "four_phonon_percent_of_heat_carrying_phonons_scattering": 11, "tunnelling_percent_of_conductivity": 3}, "ground_state": {"method": "r²SCAN+U", "program": "dft", "energy_above_hull_meV_per_atom": 99, "magnetic_order": "ferromagnetic"}, "notes_on_the_results": {"notes": ["In r²SCAN+U the crystal has no gap, or one of under 0.1 eV. Heat that electrons carry, which is most of a good metal's, is left out, and so is their scattering of phonons. In our test, InAs, InSb and black phosphorus, whose calculated gaps are under 0.1 eV, came within 13% of their measured conductivities. Cu, TiC and θ-TaN came within 15% of the lattice's part in published calculations that have that scattering, but W was 4 times as high. Al was about 2 to 3.5 times as high as published even without it. TiN, HfN, TaC and NbC, which were checked for their high values, were 4 to 9 times as high as published lattice parts.", "The conductivity would be 13% higher without four-phonon scattering, and 1% higher in the relaxation-time approximation.", "Our own correction for the longest sound waves, which phono3py's mesh samples poorly, gives 7% of the conductivity.", "The grains' walls are taken to scatter every phonon. The conductivity in grains includes 0.28 W/(m K) of tunnelling, which was calculated again with the walls' scattering added to the modes' widths. The values by axis within one grain include tunnelling.", "By the fitted force constants, the lowest optical mode at Γ is 168 cm⁻¹, moving the atoms mostly along c, with 94% of its kinetic energy on Pt; and the lowest mode of the waves that double the cell, at A, is 71 cm⁻¹, moving the atoms mostly perpendicular to c, with 84% of its kinetic energy on Pt and 16% on O. A mode can be low because its atoms are heavy, so these shares needn't show which atom is held most loosely.", "A separate calculation of its harmonic spectrum, by frozen waves, found no imaginary mode at its own wavevectors.", "The remaining notes are on the crystal's structure and ground state.", "The crystal comes out as a metal with its U, which suits insulators: a U favours moments, and an order of charges or orbitals that would open a gap can be missed.", "Spin–orbit coupling takes the ground state's density of states at the Fermi level from 0.19 to 0.28 per eV per atom."]}, "run_times": {"this_property": ["Drawing of randomly displaced supercells: 2 s on 4 vCPUs (AMD EPYC).", "r²SCAN+U single point, 104 runs (spin-polarised): from 26 s (27 atoms, 54 k-points) to 2.8 min (45 atoms, 36 k-points) on 16 vCPUs (AMD EPYC), summing to 1.7 h.", "phono3py and FourPhonon, phonon Boltzmann transport with three-phonon scattering and randomly sampled four-phonon processes, after a fit of force constants to given forces (9 atoms, 1,053 three-phonon q-points): 3.7 min on 16 vCPUs (AMD EPYC).", "Together these used 28 vCPU-hours."]}}